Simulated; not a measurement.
{"formula": "CaVOS2", "space_group": "C2/m", "property": "lattice thermal conductivity", "of": {"temperature_K": 600}, "method": {"name": "the phonons' Boltzmann equation by relaxation times, with three-phonon and isotope scattering but none by electrons or spins, and wave-like tunnelling between branches, on forces from r²SCAN", "program": "The DFT code and phono3py 4.13, with our own scripts for the force constants", "known_error": "In our tests near 300 K, some in PBEsol, crystals that were too anharmonic for this method or had imaginary modes came out at 0.3 to 4 times the measured value."}, "notes": ["The crystal is taken as perfectly ordered, and any mixing of its elements on one kind of site, as in a solid solution, would usually lower the conductivity, and greatly if their masses differ widely.", "An element's sites are numbered in the order in which the structure lists them.", "The supercells' electrons are smeared by 0.2 eV, which weakens any anomaly that comes from the Fermi surface.", "Wavevectors q are in the reciprocal axes of the conventional cell.", "The remaining notes are on the crystal's structure and ground state.", "Without a U, r²SCAN can turn an insulating sulfide or selenide with moments into a metal, as r²SCAN did GaV₄S₈ in our tests, though most such metals had no gap in HSE06 either.", "r²SCAN can give a metal moments that are too large, or that the real one lacks, and can choose the wrong order."], "caution": "Some of these results are doubtful; see the notes after them.", "structure": {"cell": {"a": 11.329, "b": 3.529, "c": 8.105, "beta": 90.72}, "sites": [["Ca", "4i", 0.2368, 0, 0.3032], ["V", "2a", 0, 0, 0], ["V", "2d", 0, 0.5, 0.5], ["O", "4i", 0.3477, 0, 0.5571], ["S", "4i", 0.0488, 0, 0.7055], ["S", "4i", 0.3617, 0, 0.9603]], "relaxed_in": "r²SCAN", "starting_structure": "a calculated one, made by putting other elements into a structure from the Materials Project or the Crystallography Open Database and relaxing it with the learned potential PET-OMat"}, "values": {"conductivity_W_per_m_K": null}, "ground_state": {"method": "r²SCAN", "program": "dft", "energy_above_hull_meV_per_atom": 79, "magnetic_order": "ferromagnetic"}, "notes_on_the_results": {"notes": ["The conductivity isn't settled, since the fitted force constants give imaginary phonons, among them one of 52i cm⁻¹ at q = (1, 1/3, 0) (in the Brillouin zone of C2/m), with 69% of its kinetic energy on V (68% on V1) and 29% on S (28% on S2). That may be the fit's error or a real instability.", "With the imaginary modes simply left out, phono3py gives 0.84 W/(m K) at 600 K, as a mean over directions, with principal values from 0.75 to 0.90. That is by relaxation times and tunnelling, and without four-phonon scattering. It may be far off, and counts as no value. In our test in DFT, five real crystals with modes of up to 110i cm⁻¹ came out at 0.3 to 1.9 times their measured conductivities.", "The forces are those of the ferromagnetic state that was calculated, at 0 K. Its spins then have less symmetry than the crystal, so the fit averages the force constants over their domains, and misses the harmonic forces by 4.7%. Heat that the spins carry is left out, and so is their scattering of phonons. That scattering would lower the lattice's part, above all where the spins are disordered. In r²SCAN the crystal has no gap, or one of under 0.1 eV. Heat that electrons carry, which is most of a good metal's, is left out, and so is their scattering of phonons. In our test, InAs, InSb and black phosphorus, whose calculated gaps are under 0.1 eV, came within 13% of their measured conductivities. Cu, TiC and θ-TaN came within 15% of the lattice's part in published calculations that have that scattering, but W was 4 times as high. Al was about 2 to 3.5 times as high as published even without it. TiN, HfN, TaC and NbC, which were checked for their high values, were 4 to 9 times as high as published lattice parts.", "A separate calculation of its harmonic spectrum, by frozen waves, found no imaginary mode at its own wavevectors.", "The remaining notes are on the crystal's structure and ground state.", "A distortion to a lower symmetry strains the crystal by up to 0.5% and shifts atoms by up to 0.03 Å, which is averaged out in the structure that is given."]}, "run_times": {"this_property": ["Drawing of randomly displaced supercells: 2 s on 4 vCPUs (AMD EPYC).", "r²SCAN single point, 74 runs (spin-polarised): from 81 s (60 atoms, 18 k-points) to 23 min (100 atoms, 40 k-points) on 16 vCPUs (AMD EPYC), summing to 5.6 h.", "phono3py, harmonic phonons, after a fit of force constants to given forces (10 atoms, 910 q-points): 50 s on 16 vCPUs (AMD EPYC).", "phono3py, phonon Boltzmann transport by relaxation times with three-phonon scattering, after a fit of force constants to given forces (10 atoms, 910 q-points): 3.1 min on 16 vCPUs (AMD EPYC).", "Together these used 90 vCPU-hours."]}}